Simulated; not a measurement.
{"material": "amorphous SiO₂/largely crystalline HfO₂ with an oxide layer of 50% Eu and 50% Nb", "family": "dipole layers between amorphous silica and largely crystalline hafnia", "design": {"dopant": "Eu", "codopant": "Nb", "share": 50}, "added_cations_1e14_per_cm2": {"Eu": 3.63, "Nb": 3.63}, "method": "Learned potentials made this structure. NEP89 quenched the two films, and PET-MAD relaxed them, and then, with every mass set to 25 u, melted the middle of the stack at 5000 K, held it at 3200 K for 4.5 ps, cooled it to 1400 K in 9 ps and then to 100 K, and relaxed it. r²SCAN in VASP at 420 eV (PAW, Γ point, dipole correction) then relaxed it for up to 12 steps, towards 0.12 eV/Å. Atoms tagged 0 stayed where the potentials put them, and those tagged 2 moved as one body. A threshold shift is the vacuum step of a blank, which is the same stack with a layer of HfO₂, less this stack's. The learned potential is poor for open 4f shells, so it melted Y in place of Eu, and only the DFT relaxation tells the two apart. There Eu is trivalent, with its 4f electrons held in the core, so their levels are left out of the gap. Our DFT code has no PAW file of Eu, Gd or Yb with 4f in the core, so VASP calculated these cells. The undoped ones are our DFT code's.", "check_against_measurements": "This method missed its check: for six elements, differences between mean shifts were 0.32 V off, where 0.25 was allowed and predicting no change gives 0.44. That supports a large change's direction, and not its size. The other quantities are unchecked. No measured shift was compared for Eu. No measured shift was compared for Nb.", "limits": "There is no silicon channel, gate metal or fixed charge, and the layer was put at the interface by hand. The potentials have no explicit long-range electrostatics. PET-MAD's energies favour large dipoles more than r²SCAN's do, so it probably exaggerates differences between layers. The slab's free faces can set its gap. The melt's height is fixed by an assumed volume for each oxide, which the added thickness mostly repeats.", "note": "This is one small glass. Its step scatters from glass to glass by 0.6 to 1.2 V, depending on the layer, so only the mean of many is a prediction. A state's shares are of its weight inside VASP's PAW spheres, and another division would give other shares.", "zero_of_the_shifts": "The blank only adds HfO₂ to HfO₂, which should shift nothing, yet its vacuum step lies 0.26 ± 0.05 V from that of the stack with no layer, for an unknown cause. So the zero of these shifts is unsure by about that much, and those from the blank were mostly more negative than the measured ones. This layer's mean shift is negative from the blank and positive from the stack with no layer, so the calculation doesn't show which way it moves a threshold.", "threshold_shift_of_all_cells_V": {"mean": -0.213, "standard_error": 0.067, "cells": 127, "mean_from_the_stack_with_no_layer": 0.052}, "r2SCAN": {"vacuum_step_hafnia_less_silica_eV": -1.029, "slab_gap_eV": 2.973, "highest_filled_state_shares": {"Si": 0.0, "O": 0.93, "Hf": 0.07, "Nb": 0.0, "Eu": 0.0}, "lowest_empty_state_shares": {"Si": 0.0, "O": 0.16, "Hf": 0.04, "Nb": 0.77, "Eu": 0.03}, "threshold_shift_V": -0.39, "largest_force_left_eV_per_angstrom": 1.373, "dopants": {"Eu": {"effective_coordination_number": 5.13, "oxygen_bond_angstrom": 2.306, "share_of_its_oxygens_on_Si": 0.16, "share_of_its_oxygens_on_Hf": 0.63}, "Nb": {"effective_coordination_number": 4.46, "oxygen_bond_angstrom": 1.94, "share_of_its_oxygens_on_Si": 0.29, "share_of_its_oxygens_on_Hf": 0.41}}, "Si_O_Si_bridges": 44, "oxygens_on_one_Si": 8, "O_O_bonds": 0}, "structure_from_the_learned_potentials": {"cell_angstrom": [10.5, 10.5, 30.0], "elements": "Si O O Si Si Si Si O O Si Si O Si O O O O O O Si O O Si O O O O Si O Si O Si O O O O O O Si O O O Si O Si O Si Si O Si O Si Si O O Si O O O O O O O Si O Si O O O O O O O O O Hf Hf Hf O O O Hf O Hf O Hf O Hf Hf Hf O O O Hf O O Hf Hf O O Hf Hf O O O Hf O O Hf O O Hf O O O O O Hf Hf O O Hf O O Hf O O Hf Hf O O O O O O O O O O O Hf O O O O O O O O O Nb Nb O O O O Eu O Nb Eu O Eu Eu O Nb O O O", "tags": "000110000011010101110110011001011111011101001111100011011110010010101010121212222212222122112112112121211122111211212122112212222111211211211122111111111111111111111111", "positions_angstrom": [[0.76, 0.581, 6.152], [4.452, 4.374, 8.318], [8.65, 3.185, 7.041], [4.342, 3.332, 12.186], [9.543, 3.376, 10.53], [4.683, 7.5, 6.852], [5.706, 1.906, 6.245], [0.191, 9.733, 6.859], [2.17, 0.05, 5.5], [8.631, 1.666, 6.452], [7.223, 7.318, 11.2], [4.737, 7.741, 10.423], [9.533, 9.768, 8.002], [8.078, 3.652, 13.49], [4.379, 6.017, 6.239], [0.349, 8.287, 12.969], [1.183, 1.844, 7.078], [10.318, 1.969, 10.352], [8.025, 2.952, 10.927], [7.518, 0.151, 14.187], [5.341, 3.475, 5.98], [5.671, 10.08, 9.5], [5.113, 6.07, 13.094], [3.704, 10.429, 7.755], [3.813, 7.754, 8.208], [4.208, 10.091, 11.671], [10.091, 4.216, 11.826], [9.352, 4.511, 7.645], [2.787, 3.875, 6.342], [9.617, 4.268, 13.371], [4.206, 8.718, 5.861], [7.393, 2.628, 12.371], [10.362, 9.998, 9.365], [5.824, 2.718, 12.175], [7.704, 1.17, 12.958], [0.13, 1.698, 16.806], [7.197, 1.58, 5.702], [6.63, 8.819, 11.555], [3.246, 4.371, 9.403], [6.356, 6.177, 12.004], [8.646, 0.603, 7.695], [3.887, 3.959, 10.793], [1.56, 3.396, 7.289], [2.054, 3.38, 8.834], [3.296, 7.399, 9.736], [0.14, 3.373, 14.275], [9.406, 8.85, 12.601], [3.221, 0.85, 11.334], [2.281, 8.14, 10.768], [7.62, 7.162, 8.0], [9.89, 1.242, 5.459], [4.726, 0.668, 8.785], [5.267, 9.214, 10.817], [3.35, 2.058, 12.426], [8.622, 8.436, 7.997], [0.137, 0.403, 10.671], [7.301, 6.925, 9.605], [3.824, 1.396, 9.912], [4.442, 4.562, 13.223], [9.582, 4.357, 9.241], [0.354, 4.46, 7.01], [8.707, 7.594, 11.812], [4.675, 0.869, 5.525], [4.265, 4.461, 6.694], [1.683, 0.394, 11.177], [3.661, 10.243, 6.13], [2.722, 5.883, 9.614], [8.454, 5.859, 7.416], [9.284, 4.248, 16.421], [5.608, 1.663, 7.862], [8.064, 0.825, 15.62], [6.298, 7.531, 7.113], [2.41, 5.541, 19.672], [6.607, 1.528, 24.539], [7.421, 6.74, 18.892], [5.169, 1.526, 23.013], [5.99, 1.544, 19.181], [10.424, 5.022, 23.009], [6.281, 10.275, 22.726], [9.052, 5.02, 24.477], [3.755, 6.782, 22.533], [10.419, 1.526, 23.01], [6.063, 4.674, 17.089], [5.166, 8.528, 23.018], [3.753, 10.28, 22.53], [7.754, 10.275, 24.111], [9.013, 3.266, 22.525], [3.747, 6.732, 20.412], [7.757, 6.774, 24.111], [7.757, 3.271, 24.109], [0.963, 5.371, 16.77], [3.738, 5.551, 16.514], [3.796, 8.532, 24.491], [5.693, 6.637, 16.428], [7.711, 4.935, 20.601], [9.007, 6.776, 22.526], [3.656, 10.155, 20.408], [8.738, 10.295, 20.41], [1.355, 8.527, 24.538], [10.224, 5.058, 20.823], [2.504, 6.776, 24.115], [8.716, 3.19, 20.459], [6.29, 3.274, 22.718], [7.568, 1.486, 20.65], [9.627, 5.759, 14.025], [0.733, 4.996, 18.96], [1.04, 3.274, 22.718], [6.612, 5.022, 24.538], [0.646, 1.592, 18.787], [4.868, 1.216, 20.823], [10.286, 6.856, 18.937], [2.506, 3.274, 24.112], [5.753, 6.338, 14.535], [2.449, 8.395, 20.44], [1.033, 6.776, 22.725], [4.977, 8.532, 20.807], [1.031, 10.277, 22.724], [8.825, 6.755, 20.411], [2.502, 10.277, 24.115], [9.048, 8.526, 24.481], [4.085, 8.038, 16.047], [6.278, 8.496, 19.13], [3.797, 1.527, 24.487], [3.762, 3.273, 22.529], [6.199, 4.936, 19.234], [6.282, 6.777, 22.727], [1.36, 5.024, 24.538], [10.418, 8.527, 23.011], [5.173, 5.024, 23.014], [7.678, 8.546, 20.616], [4.924, 3.298, 19.149], [1.854, 3.187, 18.166], [9.003, 10.277, 22.524], [5.088, 5.321, 20.887], [10.031, 3.317, 18.968], [6.608, 8.525, 24.541], [2.022, 0.208, 19.318], [5.524, 1.737, 17.026], [1.355, 1.53, 24.539], [7.436, 3.089, 18.716], [0.914, 8.673, 19.197], [10.187, 1.442, 20.704], [3.801, 5.025, 24.483], [9.047, 1.521, 24.484], [6.013, 10.225, 14.485], [2.502, 2.918, 15.617], [1.886, 6.936, 14.523], [2.704, 9.542, 13.767], [10.163, 8.603, 20.858], [4.946, 6.816, 18.69], [2.528, 6.949, 16.213], [0.805, 3.3, 16.07], [8.522, 9.353, 13.932], [10.016, 10.158, 18.632], [4.818, 10.137, 18.711], [9.664, 10.235, 11.775], [3.985, 3.467, 17.203], [10.014, 7.937, 16.288], [2.262, 8.142, 12.845], [4.927, 10.087, 16.249], [6.471, 8.608, 17.001], [8.614, 9.531, 16.818], [7.522, 2.991, 16.51], [3.909, 7.089, 12.805], [9.511, 6.187, 15.878], [1.913, 8.053, 17.616], [7.782, 6.498, 16.14], [7.431, 10.296, 18.729]]}, "structure_after_r2SCAN": {"cell_angstrom": [10.5, 10.5, 30.0], "elements": "Si O O Si Si Si Si O O Si Si O Si O O O O O O Si O O Si O O O O Si O Si O Si O O O O O O Si O O O Si O Si O Si Si O Si O Si Si O O Si O O O O O O O Si O Si O O O O O O O O O Hf Hf Hf O O O Hf O Hf O Hf O Hf Hf Hf O O O Hf O O Hf Hf O O Hf Hf O O O Hf O O Hf O O Hf O O O O O Hf Hf O O Hf O O Hf O O Hf Hf O O O O O O O O O O O Hf O O O O O O O O O Nb Nb O O O O Eu O Nb Eu O Eu Eu O Nb O O O", "tags": "000110000011010101110110011001011111011101001111100011011110010010101010121212222212222122112112112121211122111211212122112212222111211211211122111111111111111111111111", "positions_angstrom": [[0.76, 0.581, 6.152], [4.452, 4.374, 8.318], [8.65, 3.185, 7.041], [4.381, 3.299, 12.124], [9.619, 3.278, 10.459], [4.683, 7.5, 6.852], [5.706, 1.906, 6.245], [0.191, 9.733, 6.859], [2.17, 0.05, 5.5], [8.631, 1.666, 6.452], [7.363, 7.301, 11.176], [4.814, 7.694, 10.387], [9.533, 9.768, 8.002], [8.147, 3.304, 13.423], [4.379, 6.017, 6.239], [0.549, 8.336, 12.989], [1.183, 1.844, 7.078], [10.451, 1.911, 10.216], [8.129, 2.748, 10.828], [7.513, -0.075, 14.028], [5.341, 3.475, 5.98], [5.671, 10.071, 9.508], [5.327, 5.99, 13.065], [3.704, 10.429, 7.755], [3.813, 7.754, 8.208], [4.237, 10.01, 11.704], [10.166, 4.011, 11.818], [9.352, 4.511, 7.645], [2.787, 3.875, 6.342], [9.729, 3.842, 13.367], [4.206, 8.718, 5.861], [7.409, 2.415, 12.227], [10.387, 9.935, 9.359], [5.876, 2.744, 11.971], [7.457, 0.891, 12.74], [0.168, 0.803, 16.676], [7.197, 1.58, 5.702], [6.712, 8.777, 11.527], [3.232, 4.371, 9.388], [6.536, 6.118, 11.949], [8.646, 0.603, 7.695], [3.807, 3.914, 10.78], [1.56, 3.396, 7.289], [2.054, 3.38, 8.834], [3.345, 7.374, 9.75], [0.129, 2.736, 14.18], [9.587, 8.814, 12.574], [3.279, 0.802, 11.353], [2.386, 8.07, 10.869], [7.62, 7.162, 8.0], [9.89, 1.242, 5.459], [4.726, 0.668, 8.785], [5.326, 9.165, 10.814], [3.454, 1.992, 12.453], [8.622, 8.436, 7.997], [0.22, 0.361, 10.635], [7.356, 6.905, 9.596], [3.846, 1.371, 9.933], [4.526, 4.551, 13.123], [9.582, 4.357, 9.241], [0.354, 4.46, 7.01], [8.864, 7.594, 11.746], [4.675, 0.869, 5.525], [4.265, 4.461, 6.694], [1.749, 0.338, 11.189], [3.661, 10.243, 6.13], [2.726, 5.884, 9.594], [8.454, 5.859, 7.416], [9.737, 3.525, 16.771], [5.608, 1.663, 7.862], [8.037, 0.721, 15.375], [6.298, 7.531, 7.113], [2.367, 4.872, 19.384], [6.627, 0.796, 24.376], [7.344, 5.977, 18.85], [5.189, 0.794, 22.85], [5.992, 0.857, 19.006], [10.445, 4.29, 22.846], [6.302, 9.543, 22.563], [9.072, 4.288, 24.314], [3.776, 6.05, 22.371], [10.439, 0.794, 22.847], [5.923, 4.036, 17.126], [5.187, 7.796, 22.856], [3.774, 9.548, 22.368], [7.775, 9.543, 23.948], [9.034, 2.534, 22.363], [3.717, 6.023, 20.229], [7.777, 6.042, 23.948], [7.778, 2.539, 23.946], [1.235, 4.819, 16.538], [3.891, 4.907, 16.115], [3.816, 7.8, 24.328], [5.8, 6.011, 16.396], [7.721, 4.217, 20.557], [9.028, 6.044, 22.364], [3.708, 9.42, 20.244], [8.734, 9.609, 20.289], [1.375, 7.795, 24.375], [10.258, 4.443, 20.631], [2.525, 6.044, 23.953], [8.684, 2.458, 20.367], [6.31, 2.542, 22.555], [7.568, 0.786, 20.538], [9.842, 5.234, 14.188], [0.676, 4.253, 18.718], [1.061, 2.542, 22.555], [6.633, 4.29, 24.376], [0.638, 0.827, 18.691], [4.89, 0.473, 20.675], [10.171, 6.08, 18.578], [2.526, 2.542, 23.949], [6.042, 6.087, 14.48], [2.456, 7.684, 20.191], [1.054, 6.044, 22.562], [4.988, 7.801, 20.666], [1.052, 9.545, 22.562], [8.836, 6.026, 20.255], [2.522, 9.545, 23.952], [9.068, 7.794, 24.318], [4.212, 7.428, 16.103], [6.304, 7.83, 18.951], [3.818, 0.795, 24.324], [3.783, 2.541, 22.367], [6.204, 4.222, 19.209], [6.302, 6.045, 22.564], [1.381, 4.292, 24.375], [10.439, 7.795, 22.848], [5.194, 4.292, 22.851], [7.713, 7.858, 20.413], [4.933, 2.58, 19.109], [1.75, 2.493, 17.923], [9.024, 9.545, 22.361], [5.03, 4.61, 20.761], [10.096, 2.504, 19.019], [6.628, 7.793, 24.378], [2.054, -0.5, 19.16], [5.495, 1.099, 16.928], [1.375, 0.798, 24.377], [7.444, 2.455, 18.619], [0.9, 7.972, 19.004], [10.204, 0.65, 20.626], [3.821, 4.293, 24.32], [9.068, 0.789, 24.321], [6.12, 9.743, 14.387], [2.625, 2.05, 15.478], [2.009, 6.65, 14.288], [2.968, 9.358, 14.143], [10.196, 7.796, 20.668], [4.902, 6.176, 18.558], [2.63, 6.315, 16.017], [0.893, 2.43, 15.947], [8.66, 9.24, 13.877], [10.02, 9.497, 18.55], [4.856, 9.43, 18.557], [9.764, 10.236, 11.783], [3.981, 2.851, 17.135], [9.726, 7.478, 16.205], [2.475, 8.068, 12.965], [4.666, 9.589, 15.89], [6.71, 7.852, 16.896], [8.592, 9.32, 16.635], [7.617, 2.761, 16.364], [4.192, 7.125, 12.865], [9.688, 5.601, 16.074], [1.791, 7.43, 17.341], [7.851, 5.228, 16.249], [7.441, 9.699, 18.61]]}, "run_times": ["melt and quench of 2 cells with the learned potential PET-MAD, 64 runs (168 atoms): 2,501 to 6,194 s each on 4 vCPUs (AMD EPYC, Intel Xeon).", "r²SCAN relaxation in VASP, 128 runs (168 atoms): 1,434 to 18,487 s each on 16 vCPUs (AMD EPYC, Intel Xeon).", "HSE06 single point in VASP, 4 runs (168 atoms): 1,682 to 2,807 s each on 16 vCPUs (AMD EPYC, Intel Xeon)."]}